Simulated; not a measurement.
{"formula": "Mg2GeO4", "space_group": "Pnma", "property": "surface energy and band edges", "of": {"face": "(1 2 1)", "termination": "O, with 2 O at 0.36 Å beneath it as cut"}, "method": {"name": "r²SCAN on a slab", "program": "dft"}, "notes": ["Those differ slightly, which adds to the error of any difference between the runs, and can by itself fail a check.", "The cut isn't flat, but goes round some atoms.", "The cut breaks 16.4 Mg–O (2.06 to 2.24 Å) and 1.6 Ge–O (1.76 Å) bonds per nm², for the two new faces together.", "The slab is bare and stoichiometric. A learned potential (PET-OMat) chose its cut and starting positions, from which r²SCAN relaxed it.", "The remaining notes are on the crystal's structure and ground state.", "A real form can lie above another if it is made at high pressure or temperature. DFT can also misrank two forms, as r²SCAN puts rutile above anatase, and hcp Co above bcc.", "The gap in r²SCAN is typically 20 to 30% too narrow, by our tests."], "caution": "Some of these results are doubtful; see the notes after them.", "values": {"surface_energy_J_per_m2": null, "ionisation_energy_eV": null, "electron_affinity_eV": null}, "structure": {"cell": {"a": 10.292, "b": 6.023, "c": 4.913}, "sites": [["Mg", "4a", 0, 0, 0], ["Mg", "4c", 0.2243, 0.25, 0.4928], ["Ge", "4c", 0.4053, 0.25, 0.9356], ["O", "4c", 0.06, 0.25, 0.7292], ["O", "4c", 0.4082, 0.25, 0.2883], ["O", "8d", 0.1647, 0.521, 0.2661]], "relaxed_in": "r²SCAN", "starting_structure": "a calculated one from the Materials Project", "slab": {"atoms": 140, "thickness_A": 12.5, "surface_cell": {"a": 11.4, "b": 11.53, "gamma": 111.5}}}, "ground_state": {"method": "r²SCAN", "program": "dft", "energy_above_hull_meV_per_atom": 18, "magnetic_order": "none"}, "notes_on_the_results": {"notes": ["More than 3.5 Å below the face, neighbouring atoms move 0.9 Å against each other as the slab relaxes, so it may no longer be a piece of this crystal. So its figures are unreliable, and none is given as a value.", "The remaining notes are on the crystal's structure and ground state.", "The crystal lies 18 meV per atom above another structure of this formula, a measured one (COD 9010486) in space group Fd-3m."], "on_the_method": {"known_error": "None applies, since it gives no value."}}, "run_times": {"this_property": ["The learned potential PET-OMat, first guess at the structure, which DFT may not use (28 atoms): 10 s on 4 vCPUs (Intel Xeon).", "The learned potential PET-OMat, screening and relaxations of candidate slabs, 4 runs: from 15 s (at most 128 atoms) to 8.2 min (at most 128 atoms, 12 faces) on 16 vCPUs, summing to 15 min.", "r²SCAN relaxation in a fixed cell (28 atoms, 12 k-points, cell with vacuum, 5 steps): 35 s on 4 vCPUs (Intel Xeon 6975P-C).", "r²SCAN relaxation in a fixed cell, 4 runs (cell with vacuum): from 24 s (56 atoms, 8 k-points, 5 steps) to 1.9 min (140 atoms, 4 k-points, 10 steps) on 16 vCPUs (AMD EPYC), summing to 3.9 min.", "r²SCAN single point, 5 runs (28 atoms): from 12 s (40 k-points) to 30 s (20 k-points, cell with vacuum) on 4 vCPUs, summing to 1.7 min.", "r²SCAN single point, 5 runs (cell with vacuum): from 17 s (56 atoms, 6 k-points) to 44 s (84 atoms, 10 k-points) on 16 vCPUs (AMD EPYC), summing to 2.5 min.", "r²SCAN single point with band energies, 2 runs (cell with vacuum): 58 s (56 atoms, 20 k-points, bands at 22 k-points) and 74 s (84 atoms, 10 k-points, bands at 18 k-points) on 16 vCPUs (AMD EPYC).", "r²SCAN single point with band energies, 2 runs (28 atoms, bands at 1 k-point): 12 s (16 k-points) and 13 s (30 k-points) on 4 vCPUs (AMD EPYC).", "HSE06 single point (28 atoms, 16 k-points): 16 s on 16 vCPUs (Intel Xeon).", "HSE06 single point, 2 runs (6 k-points, cell with vacuum): 78 s (28 atoms) and 9.6 min (56 atoms) on 16 vCPUs (AMD EPYC).", "Together these used 9.6 vCPU-hours.", "These runs were for 3 cuts of its faces together."]}}